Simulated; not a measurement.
{"material": "amorphous Y₀.₈La₀.₂O₁.₅ on GaN", "family": "amorphous insulators on GaN and silicon carbide", "design": {"channel": "GaN", "host": "Y", "guest": "La", "share": 0.2, "nitrogen": 0}, "what": "one cell of amorphous Y₀.₈La₀.₂O₁.₅", "formula": "La8Y32O60", "method": "Quenched from the melt with the learned potential PET-MAD, which also gave the vibrations, and relaxed with its cell in r²SCAN (our DFT code). The gap with vibrations is from one snapshot, so its difference from the gap at rest is noisy. A gap is at Γ. It passes over one filled level for every 20 anions, and up to as many empty ones that are spread over fewer than ten atoms. The optical permittivity is from r²SCAN in VASP.", "check_against_measurements": {"summary": "Barriers for holes were compared with 18 photoemission values from three groups, mostly of simple oxides on GaN. A change of insulator within one group's values was 0.63 eV off, against 1.03 eV for predicting no change, but among the metal oxides alone it was hardly better than predicting no change. Barriers for electrons failed the same check (1.6 eV off, no better than no change), and oxynitrides, the interface's own dipole and the other properties are unchecked.", "properties": {"barrier for holes": {"bar": "missed, with an error in a change of 0.63 eV, where 0.5 was allowed and predicting no change gives 1.03", "least_change_taken_as_resolved": "0.65 eV"}}, "failed": {"barrier for electrons": "an error in a change of 1.63 eV, against a bar of 0.50 and 1.60 for predicting no change"}}, "known_limit": "Against 12 measured cases on GaN and SiC, ten of this method's conduction edges were within about 0.8 eV, as often high as low. MgO's was about 3 eV too low, and that of an oxide of Al and Ti 1.5 eV too high. So a change in the barrier for electrons between insulators was no better than predicting none.", "caveats": ["By our own rule, a cell is partly crystallised if its cations' strongest Bragg peak is over half a perfect crystal's. Glassy ones have 0.15 to 0.4 of it, and some lie between.", "The hybrid's gaps of these glasses can miss those of real films by about 2 eV either way. Silica's is 9.9 eV against a measured 8.9 (Afanas'ev and Stesmans, 2000), and MgO's barriers on GaN are 2.3 eV for holes and 0.1 for electrons, against a measured 1.2 and 2.8 (Supardan and colleagues, 2019)."], "quench_ps": 14.1, "partly_crystallised": true, "density_g_cm3": 5.18, "optical_permittivity_zz": 3.846, "gap_ev": {"r2scan": 3.704, "hse06": 4.682, "dielectric_dependent_pbe0": 5.5, "dielectric_dependent_pbe0_with_vibrations": 5.139}, "cations": {"La": {"anions_around": 6.375, "median_bond_angstrom": 2.476}, "Y": {"anions_around": 5.875, "median_bond_angstrom": 2.265}}, "largest_force_left_ev_angstrom": 0.034, "structure_from_learned_potential": {"lattice_angstrom": [[11.655, 0.0, 0.0], [0.0, 11.655, 0.0], [0.0, 0.0, 11.655]], "sites_fractional": [["O", 0.9433, 0.9687, 0.7515], ["Y", 0.3746, 0.2837, 0.1524], ["Y", 0.2998, 0.0969, 0.7954], ["O", 0.939, 0.2121, 0.661], ["La", 0.0135, 0.2972, 0.3065], ["O", 0.4761, 0.021, 0.9805], ["Y", 0.6064, 0.3376, 0.718], ["La", 0.2855, 0.2485, 0.4943], ["O", 0.1895, 0.5146, 0.8704], ["Y", 0.3172, 0.8157, 0.7105], ["Y", 0.9731, 0.7928, 0.4431], ["O", 0.7348, 0.125, 0.1037], ["O", 0.6851, 0.6088, 0.097], ["O", 0.4342, 0.9619, 0.7505], ["O", 0.1989, 0.7618, 0.864], ["Y", 0.8542, 0.5625, 0.577], ["O", 0.1864, 0.1768, 0.6537], ["O", 0.6913, 0.1833, 0.6377], ["Y", 0.5749, 0.1709, 0.9927], ["O", 0.9962, 0.3411, 0.9291], ["O", 0.9472, 0.5944, 0.1051], ["Y", 0.342, 0.9502, 0.1023], ["O", 0.9441, 0.1076, 0.9383], ["O", 0.5106, 0.4814, 0.8301], ["O", 0.4002, 0.0782, 0.5043], ["O", 0.1839, 0.8815, 0.184], ["O", 0.6891, 0.9619, 0.7725], ["O", 0.0225, 0.4945, 0.6586], ["O", 0.0244, 0.145, 0.1685], ["Y", 0.1632, 0.5288, 0.5211], ["Y", 0.8301, 0.7003, 0.0007], ["Y", 0.0792, 0.3256, 0.7359], ["O", 0.8492, 0.3558, 0.1743], ["O", 0.6126, 0.9433, 0.4964], ["O", 0.4292, 0.8585, 0.2774], ["O", 0.4023, 0.501, 0.1145], ["Y", 0.1136, 0.1922, 0.0093], ["O", 0.6268, 0.1314, 0.3652], ["Y", 0.0951, 0.0143, 0.2873], ["Y", 0.5505, 0.8794, 0.8899], ["O", 0.1614, 0.4015, 0.387], ["O", 0.6996, 0.6917, 0.6363], ["O", 0.569, 0.2962, 0.1372], ["Y", 0.7706, 0.0109, 0.4041], ["La", 0.7925, 0.5394, 0.2771], ["O", 0.8545, 0.1836, 0.3828], ["Y", 0.5446, 0.0558, 0.6319], ["Y", 0.5781, 0.765, 0.1771], ["La", 0.0644, 0.0387, 0.5925], ["O", 0.3268, 0.5839, 0.4017], ["Y", 0.8186, 0.2904, 0.5359], ["Y", 0.8121, 0.9537, 0.1327], ["O", 0.9203, 0.7238, 0.8402], ["Y", 0.0808, 0.4793, 0.0214], ["O", 0.4518, 0.7272, 0.8147], ["O", 0.4578, 0.7408, 0.5584], ["Y", 0.2563, 0.4996, 0.254], ["Y", 0.6359, 0.7633, 0.4645], ["O", 0.9282, 0.9241, 0.2943], ["O", 0.2414, 0.4009, 0.6375], ["O", 0.9624, 0.7178, 0.6138], ["O", 0.1888, 0.9557, 0.7311], ["Y", 0.0807, 0.6499, 0.7545], ["Y", 0.0655, 0.735, 0.178], ["O", 0.9031, 0.4369, 0.4384], ["O", 0.2113, 0.259, 0.8615], ["La", 0.2967, 0.7759, 0.414], ["O", 0.6879, 0.8915, 0.2689], ["Y", 0.5031, 0.485, 0.4049], ["La", 0.566, 0.4619, 0.0252], ["Y", 0.4833, 0.0255, 0.3507], ["La", 0.3291, 0.648, 0.9676], ["Y", 0.7033, 0.2544, 0.2611], ["Y", 0.533, 0.6167, 0.6846], ["O", 0.1004, 0.6702, 0.3538], ["O", 0.6708, 0.4075, 0.3621], ["O", 0.6977, 0.8407, 0.0237], ["O", 0.1229, 0.1547, 0.4116], ["Y", 0.8275, 0.8307, 0.6988], ["O", 0.2162, 0.0381, 0.9709], ["O", 0.8665, 0.9244, 0.5366], ["Y", 0.344, 0.3758, 0.8037], ["O", 0.1782, 0.3505, 0.1278], ["O", 0.8159, 0.6793, 0.4195], ["O", 0.2105, 0.6897, 0.6155], ["O", 0.3869, 0.3601, 0.3216], ["La", 0.0607, 0.9173, 0.8999], ["O", 0.9449, 0.8375, 0.0611], ["O", 0.5869, 0.6429, 0.3282], ["O", 0.4457, 0.2229, 0.7253], ["O", 0.1323, 0.9041, 0.4473], ["Y", 0.8193, 0.1095, 0.7752], ["O", 0.7094, 0.2534, 0.8839], ["O", 0.3685, 0.104, 0.2098], ["Y", 0.8518, 0.2528, 0.0165], ["O", 0.4309, 0.2938, 0.9653], ["O", 0.4437, 0.794, 0.0439], ["O", 0.5101, 0.4559, 0.5884], ["O", 0.1886, 0.6146, 0.1128], ["O", 0.7533, 0.4257, 0.6507]]}, "structure_after_r2scan": {"lattice_angstrom": [[11.443, 0.28, -0.084], [0.28, 11.88, 0.405], [-0.084, 0.405, 11.613]], "sites_fractional": [["O", 0.9378, 0.965, 0.7523], ["Y", 0.3799, 0.2839, 0.1579], ["Y", 0.2985, 0.0979, 0.7893], ["O", 0.9334, 0.2134, 0.6578], ["La", 0.0155, 0.2997, 0.3038], ["O", 0.4821, 0.0191, 0.9845], ["Y", 0.6049, 0.3371, 0.7203], ["La", 0.2852, 0.2556, 0.496], ["O", 0.1973, 0.5153, 0.8774], ["Y", 0.3135, 0.821, 0.7024], ["Y", 0.9759, 0.7963, 0.4462], ["O", 0.7417, 0.1181, 0.1023], ["O", 0.6818, 0.6075, 0.0981], ["O", 0.4311, 0.9606, 0.7486], ["O", 0.1969, 0.761, 0.8543], ["Y", 0.8535, 0.566, 0.5828], ["O", 0.178, 0.1797, 0.6484], ["O", 0.6864, 0.189, 0.635], ["Y", 0.5739, 0.1689, 0.9905], ["O", 0.0015, 0.3454, 0.9366], ["O", 0.947, 0.595, 0.1229], ["Y", 0.3434, 0.9507, 0.1051], ["O", 0.9613, 0.1146, 0.925], ["O", 0.5104, 0.4784, 0.8315], ["O", 0.405, 0.0912, 0.5085], ["O", 0.183, 0.8802, 0.1886], ["O", 0.6864, 0.9642, 0.7749], ["O", 0.025, 0.499, 0.662], ["O", 0.0188, 0.1585, 0.1607], ["Y", 0.1624, 0.5317, 0.5192], ["Y", 0.8292, 0.7009, 0.0056], ["Y", 0.0705, 0.3211, 0.7299], ["O", 0.8405, 0.3576, 0.1673], ["O", 0.6157, 0.9464, 0.499], ["O", 0.4357, 0.8605, 0.2808], ["O", 0.4111, 0.4969, 0.1158], ["Y", 0.1291, 0.1956, 0.0098], ["O", 0.6184, 0.1162, 0.3287], ["Y", 0.0959, 0.0173, 0.2833], ["Y", 0.5457, 0.8786, 0.8908], ["O", 0.1582, 0.4069, 0.3865], ["O", 0.6987, 0.6942, 0.6343], ["O", 0.5725, 0.2921, 0.1302], ["Y", 0.7698, 0.0114, 0.3982], ["La", 0.7948, 0.54, 0.2851], ["O", 0.8511, 0.1823, 0.3888], ["Y", 0.5506, 0.0574, 0.637], ["Y", 0.5762, 0.759, 0.1772], ["La", 0.0579, 0.0462, 0.5854], ["O", 0.3292, 0.5778, 0.3985], ["Y", 0.8061, 0.3007, 0.5271], ["Y", 0.8022, 0.9428, 0.1363], ["O", 0.9147, 0.7104, 0.8439], ["Y", 0.0781, 0.4815, 0.0233], ["O", 0.4559, 0.7271, 0.8121], ["O", 0.4531, 0.7494, 0.5516], ["Y", 0.2621, 0.4959, 0.2537], ["Y", 0.6354, 0.7684, 0.455], ["O", 0.9274, 0.9314, 0.2921], ["O", 0.2399, 0.3973, 0.6374], ["O", 0.9576, 0.7184, 0.6171], ["O", 0.1868, 0.9617, 0.7275], ["Y", 0.0833, 0.6489, 0.7547], ["Y", 0.0674, 0.7351, 0.1796], ["O", 0.9053, 0.4403, 0.4414], ["O", 0.2099, 0.2569, 0.8527], ["La", 0.295, 0.7695, 0.4078], ["O", 0.69, 0.8726, 0.2773], ["Y", 0.5069, 0.4804, 0.4086], ["La", 0.5792, 0.4599, 0.0247], ["Y", 0.4732, 0.0236, 0.357], ["La", 0.3325, 0.6466, 0.9661], ["Y", 0.7062, 0.255, 0.2603], ["Y", 0.5322, 0.6189, 0.6822], ["O", 0.101, 0.6759, 0.3602], ["O", 0.6768, 0.3909, 0.3749], ["O", 0.6914, 0.837, 0.0306], ["O", 0.1247, 0.1548, 0.4025], ["Y", 0.8241, 0.8331, 0.6981], ["O", 0.2194, 0.0356, 0.9667], ["O", 0.8718, 0.9274, 0.5361], ["Y", 0.3392, 0.3787, 0.8093], ["O", 0.1819, 0.3537, 0.1336], ["O", 0.8213, 0.6815, 0.419], ["O", 0.2137, 0.6857, 0.6142], ["O", 0.3943, 0.356, 0.3281], ["La", 0.0663, 0.9226, 0.9002], ["O", 0.9413, 0.836, 0.0594], ["O", 0.5932, 0.6346, 0.3348], ["O", 0.4491, 0.2201, 0.7347], ["O", 0.1349, 0.9062, 0.448], ["Y", 0.8209, 0.112, 0.7764], ["O", 0.7113, 0.2496, 0.8834], ["O", 0.349, 0.1033, 0.208], ["Y", 0.8627, 0.242, 0.0222], ["O", 0.4189, 0.2889, 0.9716], ["O", 0.4362, 0.7933, 0.0442], ["O", 0.507, 0.4623, 0.5921], ["O", 0.1875, 0.6152, 0.1103], ["O", 0.7513, 0.4277, 0.6504]]}, "run_times": ["r²SCAN and HSE06 on the channel's crystal in our DFT code (4 atoms): 11 s on 16 vCPUs (Intel Xeon).", "melt, quench and vibrations of the glass with PET-MAD, 6 runs (100 atoms): 1,432 to 2,539 s each on 4 vCPUs (AMD EPYC).", "r²SCAN relaxation of the glass in our DFT code, 6 runs (100 atoms): 116 to 353 s each on 16 vCPUs (AMD EPYC, Intel Xeon).", "levels of the glass in our DFT code, once with HSE06 and twice with dielectric-dependent PBE0, 6 runs (100 atoms): 245 to 661 s each on 16 vCPUs (AMD EPYC, Intel Xeon).", "melt and quench of the insulator on the channel with PET-MAD, 10 runs (277 atoms): 1,016 to 1,407 s each on 16 vCPUs (AMD EPYC, Intel Xeon).", "r²SCAN relaxation of the stack in our DFT code, 10 runs (367 atoms): 399 to 888 s each on 16 vCPUs (AMD EPYC, Intel Xeon)."]}